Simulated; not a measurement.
{"formula": "La6In2NF", "space_group": "Fm-3m", "property": "relaxed structure and formation energy", "method": {"name": "r²SCAN+rVV10", "program": "dft"}, "notes": ["A learned potential took the relaxation's first steps, and DFT finished it. No distortion of lower symmetry was looked for, except any that an order of spins or orbitals brings, so the crystal may be unstable against one.", "The hull is built from a list of measured and predicted phases of these elements, in the same method. Most of those were relaxed by a learned potential and then loosely by DFT, which in a few left the potential's cell as it was.", "The states at the Fermi level are averaged over about 0.1 eV.", "Our list of phases has no other structure of this formula, so none was compared."], "structure": {"cell": {"a": 10.213}, "sites": [["La", "24e", 0.2428, 0, 0], ["In", "8c", 0.25, 0.25, 0.25], ["N", "4a", 0, 0, 0], ["F", "4b", 0.5, 0.5, 0.5]], "relaxed_in": "r²SCAN+rVV10", "before_relaxation": {"source": "a calculated one from the Alexandria database", "space_group": "Fm-3m", "cell": {"a": 10.284}, "sites": [["La", "24e", 0.2416, 0, 0], ["In", "8c", 0.25, 0.25, 0.25], ["N", "4a", 0, 0, 0], ["F", "4b", 0.5, 0.5, 0.5]]}}, "values": {"formation_energy_eV_per_atom": -1.291, "energy_above_hull_meV_per_atom": 4, "cohesive_energy_eV_per_atom": 4.93, "band_gap_eV": 0.0, "states_at_fermi_level_per_eV_per_atom": 0.58, "unenhanced_sommerfeld_coefficient_mJ_per_K2_per_mol_of_atoms": 1.37, "density_g_per_cm3": 6.83, "volume_Å3_per_atom": 26.63, "magnetic_order": "none", "dimensions_of_bonding": 3, "is_polar": false, "nearest_neighbours_Å": {"La–N": 2.48, "La–F": 2.63, "La–In": 3.61}, "neighbours": {"La": "1 N at 2.48 Å, 1 F at 2.63 Å (N–La–F 180°), 8 La (4 at 3.51 and 4 at 3.72 Å) and 4 In at 3.61 Å", "In": "12 La at 3.61 Å [cuboctahedron]", "N": "6 La at 2.48 Å [NLa₆ octahedron]", "F": "6 La at 2.63 Å [FLa₆ octahedron]"}, "lowest_mixture_of_other_formulas": [{"formula": "La3InN", "space_group": "Pm-3m", "share_of_atoms": 0.5, "formation_energy_eV_per_atom": -1.064, "structure_is_from": "the Materials Project"}, {"formula": "La3In", "space_group": "P6_3/mmc", "share_of_atoms": 0.3, "formation_energy_eV_per_atom": -0.398, "structure_is_by_analogy": true}, {"formula": "LaF3", "space_group": "P6_3cm", "share_of_atoms": 0.133, "formation_energy_eV_per_atom": -4.559, "structure_is_from": "the Materials Project"}, {"formula": "La5In3", "space_group": "I4/mcm", "share_of_atoms": 0.067, "formation_energy_eV_per_atom": -0.544, "structure_is_by_analogy": true}], "energy_above_that_mixture_meV_per_atom": 4}, "notes_on_the_results": {"notes": ["The formation energy is relative to double hcp La, fcc In, N₂ molecules and F₂ molecules.", "The La₃In in the mixture lies 6 meV per atom below a measured form, which is in space group Pm-3m (COD 1538828).", "No lower state came from starting with parallel or opposed spins."], "on_the_method": {"known_error": "On compounds with a large volume per atom in our tests, it missed measured formation enthalpies by 0.06 eV per atom and volumes by 1.7% on average. Its competing phases and elements may have used any of our builds. Put on one zero, their energies agreed within 0.13 meV per atom in nine of ten, but about one magnetic run in fifty ended in another state."}}, "run_times": {"relaxation_and_ground_state": ["The learned potential PET-MAD, first guess at the structure, which DFT may not use (10 atoms): 10 s on 4 vCPUs (AMD EPYC).", "r²SCAN+rVV10 single point, 9 runs (10 atoms): from 6 s (5×5×5 k-mesh, light settings) to 28 s (5×5×5 k-mesh, spin-polarised, light settings) on 4 vCPUs (AMD EPYC), summing to 2.1 min.", "r²SCAN+rVV10 single point, 3 runs (20 atoms, 64 k-points, spin-polarised, light settings): 9 to 14 s each on 16 vCPUs (AMD EPYC), summing to 34 s.", "r²SCAN+rVV10 relaxation (10 atoms, 5×5×5 k-mesh, 4 steps): 13 s on 4 vCPUs (AMD EPYC).", "r²SCAN+rVV10 relaxation (10 atoms, 7×7×7 k-mesh, 4 steps): 11 s on 16 vCPUs (AMD EPYC).", "r²SCAN+rVV10 single point with band energies (10 atoms, 6×6×6 k-mesh, bands at 47 k-points): 9 s on 16 vCPUs (AMD EPYC).", "Together these used 24 vCPU-minutes."]}}